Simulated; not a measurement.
{"series": "Core levels of the products of the adsorption of the carboxylic acids, RCOOH, on Ir(111), with a quarter layer of O in fcc hollows (2×2)", "what_changes": "the group R", "about": "These values are gathered from the members' own records, and the series may have further members that aren't given here. A pair of members is compared in the methods that have both. The methods disagree on it if two put it in opposite orders, each by more than any stated margin, and it's otherwise too close to tell if one is within that margin. Signs are counted likewise. A percentage is null where the mean size is within the margin. Agreement between methods doesn't show that they're right.", "quantities": [{"quantity": "O 1s binding energy from the Fermi level, in eV", "methods_and_checks": ["Plane-wave PAW DFT in VASP 6.6.1, as the difference of total energies with and without a core hole, corrected on a surface for the hole's periodic images. Each functional takes the same structure, which r²SCAN+rVV10 in our DFT code relaxed, mostly from a learned potential's proposal. Each element's binding energies are tied to one measured line, so the functionals' agreement on their size shows little, and it's their changes between members that test them. The runs have a frozen core, and on our test molecules r²SCAN's 2p shifts of Al, Si, P and S were on average 6 to 7% larger than all-electron PySCF's, by up to 0.6 eV, and some metals' were off by as large a share or more. A small shift whose initial- and final-state parts nearly cancel can be off by a larger one. A member with unlike atoms of an element gives the sort that its note names. Unless the quantity names an element, that atom can be of another element from one member to the next, as the one that binds comes first. Outside metals each face has its own zero, its vacuum level, so a change of binding energy between faces includes that of their potentials, and spectra wouldn't show it as it stands. Members can differ in their site and coverage, and their own records have the known errors."], "members": [{"member": "AcOH", "note": "1s of O in OH, bonded to H, and to Ir of the surface", "r²SCAN": 529.54, "RPBE": 529.64, "PBEsol": 529.73}, {"member": "EtCOOH", "note": "1s of O in OH, bonded to H, and to Ir of the surface; its sort is unchecked against measurements", "r²SCAN": 529.58, "RPBE": 529.69, "PBEsol": 529.8}, {"member": "CF3COOH", "note": "1s of O in C2F3O2, bonded to C, and to Ir of the surface; its sort is unchecked against measurements", "r²SCAN": 531.8, "RPBE": 531.76, "PBEsol": 531.9}], "agreement": {"margin": 0.1, "all methods": {"on_each_member's_sign": {"agree": 3, "disagree": 0}, "on_each_pair's_order": {"agree": 2, "disagree": 0, "too_close_to_tell": 1}}, "RPBE against r²SCAN": {"on_each_member's_sign": {"agree": 3, "disagree": 0}, "on_each_pair's_order": {"agree": 2, "disagree": 0, "too_close_to_tell": 1}, "mean_difference": 0.0567, "mean_absolute_difference_as_percent_of_the_mean_size": 0.0, "mean_absolute_difference_in_changes_between_members_as_percent_of_their_mean_size": 6.6}, "PBEsol against r²SCAN": {"on_each_member's_sign": {"agree": 3, "disagree": 0}, "on_each_pair's_order": {"agree": 2, "disagree": 0, "too_close_to_tell": 1}, "mean_difference": 0.17, "mean_absolute_difference_as_percent_of_the_mean_size": 0.0, "mean_absolute_difference_in_changes_between_members_as_percent_of_their_mean_size": 5.3}}}, {"quantity": "shift of the named atom's line from the free molecule's, in eV", "methods_and_checks": ["Plane-wave PAW DFT in VASP 6.6.1, as the difference of total energies with and without a core hole, corrected on a surface for the hole's periodic images. Each functional takes the same structure, which r²SCAN+rVV10 in our DFT code relaxed, mostly from a learned potential's proposal. Each element's binding energies are tied to one measured line, so the functionals' agreement on their size shows little, and it's their changes between members that test them. The runs have a frozen core, and on our test molecules r²SCAN's 2p shifts of Al, Si, P and S were on average 6 to 7% larger than all-electron PySCF's, by up to 0.6 eV, and some metals' were off by as large a share or more. A small shift whose initial- and final-state parts nearly cancel can be off by a larger one. A member with unlike atoms of an element gives the sort that its note names. Unless the quantity names an element, that atom can be of another element from one member to the next, as the one that binds comes first. Outside metals each face has its own zero, its vacuum level, so a change of binding energy between faces includes that of their potentials, and spectra wouldn't show it as it stands. Members can differ in their site and coverage, and their own records have the known errors."], "members": [{"member": "AcOH", "note": "1s of O in OH, bonded to H, and to Ir of the surface; counted from free AcOH's O bonded to H and C", "r²SCAN": -4.89, "RPBE": -4.91, "PBEsol": -4.67}, {"member": "EtCOOH", "note": "1s of O in OH, bonded to H, and to Ir of the surface; counted from free EtCOOH's O bonded to H and C; its sort is unchecked against measurements", "r²SCAN": -4.71, "RPBE": -4.71, "PBEsol": -4.47}, {"member": "CF3COOH", "note": "1s of O in C2F3O2, bonded to C, and to Ir of the surface; counted from free CF3COOH's O bonded to C; its sort is unchecked against measurements", "r²SCAN": -1.95, "RPBE": -2.05, "PBEsol": -1.85}], "agreement": {"margin": 0.1, "all methods": {"on_each_member's_sign": {"agree": 3, "disagree": 0}, "on_each_pair's_order": {"agree": 3, "disagree": 0}}, "RPBE against r²SCAN": {"on_each_member's_sign": {"agree": 3, "disagree": 0}, "on_each_pair's_order": {"agree": 3, "disagree": 0}, "mean_difference": -0.04, "mean_absolute_difference_as_percent_of_the_mean_size": 1.0, "mean_absolute_difference_in_changes_between_members_as_percent_of_their_mean_size": 3.4}, "PBEsol against r²SCAN": {"on_each_member's_sign": {"agree": 3, "disagree": 0}, "on_each_pair's_order": {"agree": 3, "disagree": 0}, "mean_difference": 0.187, "mean_absolute_difference_as_percent_of_the_mean_size": 4.8, "mean_absolute_difference_in_changes_between_members_as_percent_of_their_mean_size": 4.8}}}, {"quantity": "C 1s binding energy from the Fermi level, in eV", "methods_and_checks": ["Plane-wave PAW DFT in VASP 6.6.1, as the difference of total energies with and without a core hole, corrected on a surface for the hole's periodic images. Each functional takes the same structure, which r²SCAN+rVV10 in our DFT code relaxed, mostly from a learned potential's proposal. Each element's binding energies are tied to one measured line, so the functionals' agreement on their size shows little, and it's their changes between members that test them. The runs have a frozen core, and on our test molecules r²SCAN's 2p shifts of Al, Si, P and S were on average 6 to 7% larger than all-electron PySCF's, by up to 0.6 eV, and some metals' were off by as large a share or more. A small shift whose initial- and final-state parts nearly cancel can be off by a larger one. A member with unlike atoms of an element gives the sort that its note names. Unless the quantity names an element, that atom can be of another element from one member to the next, as the one that binds comes first. Outside metals each face has its own zero, its vacuum level, so a change of binding energy between faces includes that of their potentials, and spectra wouldn't show it as it stands. Members can differ in their site and coverage, and their own records have the known errors."], "members": [{"member": "AcOH", "note": "1s of C in C2H3O, bonded to O and C, and to O of the surface", "r²SCAN": 287.06, "RPBE": 286.88, "PBEsol": 287.0}, {"member": "EtCOOH", "note": "1s of C in C3H5O, bonded to O and C, and to O of the surface; its sort is unchecked against measurements", "r²SCAN": 286.95, "RPBE": 286.79, "PBEsol": 286.89}, {"member": "CF3COOH", "note": "1s of C in C2F3O2, bonded to 2 O and C; its sort is unchecked against measurements", "r²SCAN": 287.39, "RPBE": 287.18, "PBEsol": 287.31}], "agreement": {"margin": 0.1, "all methods": {"on_each_member's_sign": {"agree": 3, "disagree": 0}, "on_each_pair's_order": {"agree": 2, "disagree": 0, "too_close_to_tell": 1}}, "RPBE against r²SCAN": {"on_each_member's_sign": {"agree": 3, "disagree": 0}, "on_each_pair's_order": {"agree": 2, "disagree": 0, "too_close_to_tell": 1}, "mean_difference": -0.183, "mean_absolute_difference_as_percent_of_the_mean_size": 0.1, "mean_absolute_difference_in_changes_between_members_as_percent_of_their_mean_size": 11.4}, "PBEsol against r²SCAN": {"on_each_member's_sign": {"agree": 3, "disagree": 0}, "on_each_pair's_order": {"agree": 3, "disagree": 0}, "mean_difference": -0.0667, "mean_absolute_difference_as_percent_of_the_mean_size": 0.0, "mean_absolute_difference_in_changes_between_members_as_percent_of_their_mean_size": 4.5}}}, {"quantity": "shift from the substrate's own line, of a surface atom that the species has changed, in eV", "methods_and_checks": ["Plane-wave PAW DFT in VASP 6.6.1, as the difference of total energies with and without a core hole, corrected on a surface for the hole's periodic images. Each functional takes the same structure, which r²SCAN+rVV10 in our DFT code relaxed, mostly from a learned potential's proposal. Each element's binding energies are tied to one measured line, so the functionals' agreement on their size shows little, and it's their changes between members that test them. The runs have a frozen core, and on our test molecules r²SCAN's 2p shifts of Al, Si, P and S were on average 6 to 7% larger than all-electron PySCF's, by up to 0.6 eV, and some metals' were off by as large a share or more. A small shift whose initial- and final-state parts nearly cancel can be off by a larger one. A member with unlike atoms of an element gives the sort that its note names. Unless the quantity names an element, that atom can be of another element from one member to the next, as the one that binds comes first. Outside metals each face has its own zero, its vacuum level, so a change of binding energy between faces includes that of their potentials, and spectra wouldn't show it as it stands. Members can differ in their site and coverage, and their own records have the known errors."], "members": [{"member": "AcOH", "note": "4f7/2 of surface Ir bonded to 9 Ir, and to O of the species; the mean of 1 at -0.18 and 1 at 0.15 in r²SCAN", "r²SCAN": -0.02, "RPBE": -0.02, "PBEsol": -0.01}, {"member": "EtCOOH", "note": "4f7/2 of surface Ir bonded to 9 Ir, and to O of the species; its sort is unchecked against measurements", "r²SCAN": -0.06, "RPBE": -0.05, "PBEsol": -0.04}, {"member": "CF3COOH", "note": "4f7/2 of surface Ir bonded to 9 Ir, and to O of the species; its sort is unchecked against measurements", "r²SCAN": -0.22, "RPBE": -0.22, "PBEsol": -0.21}], "agreement": {"margin": 0.1, "all methods": {"on_each_member's_sign": {"agree": 1, "disagree": 0, "too_close_to_tell": 2}, "on_each_pair's_order": {"agree": 2, "disagree": 0, "too_close_to_tell": 1}}, "RPBE against r²SCAN": {"on_each_member's_sign": {"agree": 1, "disagree": 0, "too_close_to_tell": 2}, "on_each_pair's_order": {"agree": 2, "disagree": 0, "too_close_to_tell": 1}, "mean_difference": 0.00333, "mean_absolute_difference_as_percent_of_the_mean_size": null, "mean_absolute_difference_in_changes_between_members_as_percent_of_their_mean_size": 5.0}, "PBEsol against r²SCAN": {"on_each_member's_sign": {"agree": 1, "disagree": 0, "too_close_to_tell": 2}, "on_each_pair's_order": {"agree": 2, "disagree": 0, "too_close_to_tell": 1}, "mean_difference": 0.0133, "mean_absolute_difference_as_percent_of_the_mean_size": null, "mean_absolute_difference_in_changes_between_members_as_percent_of_their_mean_size": 5.0}}}]}